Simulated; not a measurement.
{"formula": "TlIn2AcBr6", "space_group": "R3", "property": "spin–orbit splittings at the band edges", "method": {"name": "r²SCAN with spin–orbit coupling", "program": "dft", "known_error": "In our tests on 11 semiconductors with no atom heavier than tellurium, r²SCAN's split-off energies were typically 5% under the measured ones (in Carrier and Wei, arXiv:cond-mat/0403409), while its gaps are usually too narrow, and its spin splittings have had only one test against measurement (Sakano et al., arXiv:1205.3005)."}, "notes": ["The bands, and so the gap, were made self-consistent with spin–orbit coupling, with no atom moved.", "Coordinates of k are in the reciprocal axes of the conventional cell.", "The remaining notes are on the crystal's structure and ground state.", "Without spin–orbit coupling, the gap in r²SCAN+rVV10 of a halide of Tl or Pb is typically about 10% too narrow.", "With spin–orbit coupling a gap in r²SCAN+rVV10 is usually too narrow, so it needn't be nearer the real one than the gap without."], "caution": "The crystal's structure or ground state is in some doubt; see the notes after the results.", "values": {"r²SCAN_gap_without_the_coupling_eV": 3.05, "r²SCAN_gap_with_the_coupling_eV": 2.83, "valence_top_at": "near k = (0, 0, 1.44)", "conduction_bottom_at": "near k = (0.2, 0.5, 0.67)", "valence_spin_splitting_meV": 7, "valence_spin_splitting_coefficient_α_eV_Å": 0.16, "conduction_spin_splitting_meV": 190}, "structure": {"cell": {"a": 8.539, "c": 17.104}, "sites": [["Tl", "3a", 0, 0, 0], ["In", "3a", 0, 0, 0.2595], ["In", "3a", 0, 0, 0.7815], ["Ac", "3a", 0, 0, 0.5321], ["Br", "9b", -0.0045, 0.2572, 0.6546], ["Br", "9b", 0.0322, 0.6233, 0.8042]], "relaxed_in": "r²SCAN+rVV10", "starting_structure": "a calculated one from the Alexandria database"}, "ground_state": {"method": "r²SCAN+rVV10", "program": "dft", "energy_above_hull_meV_per_atom": 104, "magnetic_order": "none"}, "notes_on_the_results": {"notes": ["Without the coupling, neither edge is a threefold level that lies clear of the other bands, so no split-off energy is given.", "Spins at the valence edge: the band's two branches lie 7.3 meV apart. The edge lies 0.023 Å⁻¹ from the zone-boundary point k = (0, 0, 1.5), where time reversal makes them meet, and 1.7 meV higher than the band there. Near that point they part by 2αk, with a linear coefficient α of 0.16 eV Å along [0 0 1] and 0.07 across it. The spins point towards the point or away from it, in a radial pattern, one way where k lies along [0 0 1] and the other way where it lies across that. Their component along any one axis makes up at most 73% of their squared length, with each direction of k weighted by its splitting squared. Rashba's pattern makes up 4% of the spins' squared length, with the same weights.", "Spins at the conduction edge: the band's two branches lie 192 meV apart. The edge is a valley away from the k-points at which time reversal makes them meet, so it has no linear coefficient. Of such points the band comes nearest to the edge at the zone-boundary point k = (0, 0, 1.5), 67 meV higher, near which its branches part by 2αk, with α of 0.25 eV Å across [0 0 1] and next to nothing along it.", "The remaining notes are on the crystal's structure and ground state.", "The crystal's relaxation moved far from the starting structure."]}, "run_times": {"this_property": ["r²SCAN single point, 2 runs (10 atoms): 17 s (3×3×3 k-mesh) and 55 s (5×5×5 k-mesh) on 4 vCPUs (Intel Xeon).", "r²SCAN single point with band energies, 3 runs (10 atoms, 3×3×3 k-mesh): from 26 s (bands at 15 k-points) to 49 s (bands at 32 k-points) on 4 vCPUs (Intel Xeon), summing to 2.0 min.", "r²SCAN+SOC single point with band energies (10 atoms, 3×3×3 k-mesh, with a search for the band edges over many further k-points): 7.2 min on 16 vCPUs (Intel Xeon).", "Together these used 2.1 vCPU-hours."]}}